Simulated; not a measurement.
{"formula": "LaMgSi2", "space_group": "I4_1/amd", "property": "Bader charges", "method": {"name": "r²SCAN, with Bader's analysis of the density", "program": "our DFT code", "known_error": "In our tests on over 100 crystals, our DFT code's and VASP's mean charges of an element differed by 0.01 e in the median, and by about 0.3 e at most, in perchlorates, where our DFT code's match a calculation with all the electrons."}, "notes": ["Sites are numbered by element in the order of the structure's list, and are given only where an element's atoms differ by 0.05 e or more.", "A Bader charge is not an oxidation state: in a salt it's usually smaller, and in an alloy it also counts how the atoms share the space.", "Our own script averages the atoms' charges, and gives any maximum of the density on a bond between two like atoms of a non-metal or metalloid to those atoms.", "Electrons between the atoms, as in an electride, count as an atom's unless the density has a maximum there."], "values": {"mean_charges_e": {"La": 1.41, "Mg": 1.35, "Si": -1.38}, "charges_of_unlike_sites_e": {"Si1": -0.77, "Si2": -1.98}, "mean_basin_volumes_Å3": {"La": 23.1, "Mg": 8.7, "Si": 27.4}}, "structure": {"origin_choice": 2, "cell": {"a": 4.331, "c": 36.938}, "sites": [["La", "8e", 0, 0.25, 0.2982], ["Mg", "8e", 0, 0.25, 0.125], ["Si", "8e", 0, 0.25, 0.7641], ["Si", "8e", 0, 0.25, 0.8271]], "relaxed_in": "r²SCAN", "starting_structure": "a calculated one from the Materials Project"}, "ground_state": {"method": "r²SCAN", "program": "our DFT code", "energy_above_hull_meV_per_atom": 0, "magnetic_order": "none"}, "run_times": {"this_property": ["Our DFT code, r²SCAN single point with Bader charges (16 atoms, 256 k-points): 23 s on 4 vCPUs (AMD EPYC)."]}}